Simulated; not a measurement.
{"formula": "Pd4Au2Ga", "space_group": "P1", "property": "relaxed structure and formation energy", "method": {"name": "r²SCAN", "program": "dft", "known_error": "On alloys and other crystals with few anions or none in our tests, it missed measured formation enthalpies by 0.05 eV per atom and volumes by 1.5% on average. Its competing phases and elements may have used any of our builds. Put on one zero, their energies agreed within 0.13 meV per atom in nine of ten, but about one magnetic run in fifty ended in another state."}, "notes": ["A learned potential took the relaxation's first steps, and DFT finished it. No distortion of lower symmetry was looked for, except any that an order of spins or orbitals brings, so the crystal may be unstable against one.", "The values with spin–orbit coupling rest on a further run, with no atom moved. All the others leave it out.", "The hull is built from a list of measured and predicted phases of these elements, in the same method. Most of those were relaxed by a learned potential and then loosely by DFT, which in a few left the potential's cell as it was.", "In our tests the cohesive energies of 22 transition metals missed by 0.4 eV per atom on average, and a compound carries its elements' errors in proportion.", "The states at the Fermi level are averaged over about 0.1 eV.", "A label such as Pd1 counts that element's sites, in the structure's order.", "The formation energy is relative to fcc Pd (ferromagnetic in r²SCAN, unlike the real metal; the moments lower that metal by about 10 meV per Pd atom), fcc Au and α-Ga.", "Our list of phases has no other structure of this formula, so none was compared."], "structure": {"cell": {"a": 5.523, "b": 6.599, "c": 7.129, "alpha": 113.48, "beta": 101.48, "gamma": 103.37}, "sites": [["Pd", "1a", 0, 0, 0], ["Pd", "1a", 0.0223, 0.214, 0.7415], ["Pd", "1a", 0.0944, 0.7669, 0.5744], ["Pd", "1a", 0.2, 0.3318, 0.4469], ["Pd", "1a", 0.2982, 0.8779, 0.2739], ["Pd", "1a", 0.5048, 0.0154, 0.9882], ["Pd", "1a", 0.5831, 0.5748, 0.8655], ["Pd", "1a", 0.7042, 0.3346, 0.4703], ["Au", "1a", 0.4071, 0.4373, 0.1544], ["Au", "1a", 0.6036, 0.7739, 0.5909], ["Au", "1a", 0.8051, 0.9017, 0.2959], ["Au", "1a", 0.9033, 0.4393, 0.1336], ["Ga", "1a", 0.1052, 0.6293, 0.851], ["Ga", "1a", 0.4649, 0.1494, 0.6822]], "relaxed_in": "r²SCAN", "before_relaxation": {"source": "a calculated one from the Alexandria database", "space_group": "P1", "cell": {"a": 5.596, "b": 6.656, "c": 7.187, "alpha": 113.2, "beta": 102.09, "gamma": 103.23}, "sites": [["Pd", "1a", 0, 0, 0], ["Pd", "1a", 0.0242, 0.2115, 0.7398], ["Pd", "1a", 0.096, 0.7661, 0.5737], ["Pd", "1a", 0.2002, 0.3314, 0.4459], ["Pd", "1a", 0.2993, 0.8778, 0.2744], ["Pd", "1a", 0.5049, 0.0146, 0.9891], ["Pd", "1a", 0.5836, 0.5748, 0.864], ["Pd", "1a", 0.7045, 0.3333, 0.4692], ["Au", "1a", 0.4082, 0.4372, 0.153], ["Au", "1a", 0.6051, 0.7732, 0.59], ["Au", "1a", 0.8059, 0.9008, 0.2951], ["Au", "1a", 0.904, 0.4386, 0.1319], ["Ga", "1a", 0.1037, 0.6279, 0.8516], ["Ga", "1a", 0.4684, 0.1494, 0.6837]]}}, "values": {"formation_energy_eV_per_atom": -0.296, "energy_above_hull_meV_per_atom": 44, "cohesive_energy_eV_per_atom": 4.02, "band_gap_eV": 0.0, "states_at_fermi_level_per_eV_per_atom": 0.33, "unenhanced_sommerfeld_coefficient_mJ_per_K2_per_mol_of_atoms": 0.78, "density_g_per_cm3": 13.48, "volume_Å3_per_atom": 15.66, "magnetic_order": "none", "formation_energy_with_spin_orbit_eV_per_atom": -0.299, "band_gap_with_spin_orbit_eV": 0.0, "states_at_fermi_level_with_spin_orbit_per_eV_per_atom": 0.34, "dimensions_of_bonding": 3, "is_polar": true, "nearest_neighbours_Å": {"Pd–Ga": 2.43, "Au–Ga": 2.63, "Pd–Au": 2.74, "Pd–Pd": 2.74, "Au–Au": 2.76}, "neighbours": {"Pd1": "1 Ga at 2.51 Å, 7 Pd at 2.74 to 3.02 Å and 4 Au at 2.78 to 2.88 Å [anticuboctahedron]", "Pd2": "3 Ga (1 at 2.43, 1 at 2.66 and 1 at 2.93 Å), 4 Pd at 2.74 to 2.87 Å and 4 Au (1 at 2.81, 1 at 2.82 and 2 at 2.89 Å)", "Pd3 and Pd6": "2 Ga at 2.47 to 2.65 Å, 4 Au at 2.75 to 2.93 Å and 6 Pd at 2.75 to 3.02 Å [anticuboctahedron]", "Pd4": "7 Pd at 2.75 to 2.98 Å, 4 Au at 2.78 to 2.92 Å and 2 Ga at 2.80 and 3.00 Å", "Pd5": "2 Ga at 2.56 and 2.62 Å, 5 Au at 2.74 to 2.95 Å and 5 Pd at 2.79 to 2.98 Å [cuboctahedron]", "Pd7": "3 Ga (1 at 2.43, 1 at 2.73 and 1 at 2.85 Å), 4 Au at 2.75 to 2.89 Å and 4 Pd (2 at 2.84, 1 at 2.85 and 1 at 2.93 Å)", "Pd8": "2 Ga at 2.65 and 2.73 Å, 7 Pd at 2.75 to 3.02 Å and 4 Au at 2.86 to 3.08 Å", "Au1": "4 Au at 2.76 to 2.96 Å and 7 Pd at 2.79 to 2.93 Å", "Au2": "1 Ga at 2.63 Å, 9 Pd at 2.75 to 2.95 Å and 2 Au at 2.80 and 2.88 Å [anticuboctahedron]", "Au3": "9 Pd at 2.74 to 2.93 Å and 3 Au (1 at 2.88, 1 at 2.96 and 1 at 3.02 Å) [cuboctahedron]", "Au4": "3 Au (1 at 2.76, 1 at 2.77 and 1 at 3.02 Å), 8 Pd at 2.77 to 3.08 Å and 2 Ga at 3.02 and 3.12 Å", "Ga1": "9 Pd at 2.43 to 3.00 Å and 1 Au at 3.02 Å", "Ga2": "8 Pd at 2.43 to 2.93 Å and 2 Au at 2.63 and 3.12 Å"}, "shortest_distances_of_other_pairs_Å": {"Ga–Ga": 3.75}, "lowest_mixture_of_other_formulas": [{"formula": "PdAu", "space_group": "I4_1/amd", "share_of_atoms": 0.571, "formation_energy_eV_per_atom": -0.111, "structure_is_from": "our own calculations"}, {"formula": "Pd2Ga", "space_group": "Pnma", "share_of_atoms": 0.429, "formation_energy_eV_per_atom": -0.645, "structure_is_from": "the Materials Project"}], "energy_above_that_mixture_meV_per_atom": 44}, "notes_on_the_results": {"notes": ["No lower state came from starting with parallel spins."]}, "run_times": {"relaxation_and_ground_state": ["The learned potential PET-MAD, first guess at the structure, which DFT may not use (14 atoms): 16 s on 4 vCPUs (AMD EPYC).", "r²SCAN single point (14 atoms, 48 k-points, spin-polarised): 94 s on 4 vCPUs (Intel Xeon).", "r²SCAN single point, 4 runs (14 atoms): from 37 s (175 k-points, light settings) to 96 s (432 k-points) on 16 vCPUs (Intel Xeon), summing to 4.1 min.", "r²SCAN relaxation (14 atoms, 200 k-points, 5 steps): 97 s on 16 vCPUs (Intel Xeon).", "r²SCAN single point with band energies (14 atoms, 210 k-points, bands at 484 k-points): 97 s on 16 vCPUs (Intel Xeon).", "r²SCAN single point with density of states (14 atoms, 96 k-points, 768-point k-mesh for the density of states): 54 s on 16 vCPUs (Intel Xeon).", "r²SCAN+SOC single point with density of states (14 atoms, 96 k-points, 768-point k-mesh for the density of states): 4.7 min on 16 vCPUs (Intel Xeon).", "Together these used 3.6 vCPU-hours."]}}